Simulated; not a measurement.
{"series": "Ions by the loss of F from PFClₙ, in the gas", "what_changes": "the number of Cl ligands, n", "about": "These values are gathered from the members' own records, and the series may have further members that aren't given here. A pair of members is compared in the methods that have both. The methods disagree on it if two put it in opposite orders, each by more than any stated margin, and it's otherwise too close to tell if one is within that margin. Signs are counted likewise. A percentage is null where the mean size is within the margin. Agreement between methods doesn't show that they're right.", "quantities": [{"quantity": "the threshold at 0 K of dissociative attachment, with the electron on what is lost, in eV", "methods_and_checks": ["A threshold is the least energy that an electron has to bring for the parts at rest, with no barrier or resonance calculated, and a negative one means that the step gives out energy. Single points in PySCF, in a triple-zeta basis with diffuse functions (quadruple zeta for CCSD(T)), on ωB97X-D3(BJ) structures, with a shared spin–orbit shift and, unless the value is vertical, zero-point energy. A member may never have been made. Each ion has the lowest form that any start reached. Other isomers weren't searched for, and may lie lower. Thresholds of attachment aren't checked against measurements."], "members": [{"member": "e⁻ + PFCl → PCl + F⁻", "ωB97M-V": 1.59, "PBE0-D3(BJ)": 1.53, "r²SCAN-D4": 1.55, "B2GP-PLYP-D3(BJ)": 1.42, "CCSD(T)": 1.44}, {"member": "e⁻ + PFCl2 → PCl2 + F⁻", "ωB97M-V": 1.72, "PBE0-D3(BJ)": 1.6, "r²SCAN-D4": 1.62, "B2GP-PLYP-D3(BJ)": 1.56, "CCSD(T)": 1.65}], "agreement": {"margin": 0.05, "all methods": {"on_each_member's_sign": {"agree": 2, "disagree": 0}, "on_each_pair's_order": {"agree": 1, "disagree": 0}}, "PBE0-D3(BJ) against ωB97M-V": {"on_each_member's_sign": {"agree": 2, "disagree": 0}, "on_each_pair's_order": {"agree": 1, "disagree": 0}, "mean_difference": -0.09, "mean_absolute_difference_as_percent_of_the_mean_size": 5.4, "mean_absolute_difference_in_changes_between_members_as_percent_of_their_mean_size": 46.2}, "r²SCAN-D4 against ωB97M-V": {"on_each_member's_sign": {"agree": 2, "disagree": 0}, "on_each_pair's_order": {"agree": 1, "disagree": 0}, "mean_difference": -0.07, "mean_absolute_difference_as_percent_of_the_mean_size": 4.2, "mean_absolute_difference_in_changes_between_members_as_percent_of_their_mean_size": 46.2}, "B2GP-PLYP-D3(BJ) against ωB97M-V": {"on_each_member's_sign": {"agree": 2, "disagree": 0}, "on_each_pair's_order": {"agree": 1, "disagree": 0}, "mean_difference": -0.165, "mean_absolute_difference_as_percent_of_the_mean_size": 10.0, "mean_absolute_difference_in_changes_between_members_as_percent_of_their_mean_size": 7.7}, "CCSD(T) against ωB97M-V": {"on_each_member's_sign": {"agree": 2, "disagree": 0}, "on_each_pair's_order": {"agree": 1, "disagree": 0}, "mean_difference": -0.11, "mean_absolute_difference_as_percent_of_the_mean_size": 6.6, "mean_absolute_difference_in_changes_between_members_as_percent_of_their_mean_size": 61.5}}}, {"quantity": "the threshold at 0 K of dissociative ionisation, in eV", "methods_and_checks": ["A threshold is the least energy that an electron has to bring for the parts at rest, with no barrier or resonance calculated, and a negative one means that the step gives out energy. Single points in PySCF, in a triple-zeta basis with diffuse functions (quadruple zeta for CCSD(T)), on ωB97X-D3(BJ) structures, with a shared spin–orbit shift and, unless the value is vertical, zero-point energy. A member may never have been made. Each ion has the lowest form that any start reached. Other isomers weren't searched for, and may lie lower. The check that follows covers only the members that are marked as within it. On 16 measured thresholds of dissociative ionisation (of halomethanes, three hydrides and three carbonyls), ωB97M-V is off by a mean of 0.25 eV (2.1%), which passes the limit of 3% that was set beforehand, as do its trends."], "members": [{"member": "e⁻ + PFCl → PCl⁺ + F + 2 e⁻", "ωB97M-V": 13.96, "PBE0-D3(BJ)": 14.02, "r²SCAN-D4": 14.15, "B2GP-PLYP-D3(BJ)": 13.93, "CCSD(T)": 13.96}, {"member": "e⁻ + PFCl2 → PCl2⁺ + F + 2 e⁻", "ωB97M-V": 13.55, "PBE0-D3(BJ)": 13.52, "r²SCAN-D4": 13.6, "B2GP-PLYP-D3(BJ)": 13.51, "CCSD(T)": 13.58}], "agreement": {"margin": 0.05, "all methods": {"on_each_member's_sign": {"agree": 2, "disagree": 0}, "on_each_pair's_order": {"agree": 1, "disagree": 0}}, "PBE0-D3(BJ) against ωB97M-V": {"on_each_member's_sign": {"agree": 2, "disagree": 0}, "on_each_pair's_order": {"agree": 1, "disagree": 0}, "mean_difference": 0.015, "mean_absolute_difference_as_percent_of_the_mean_size": 0.3, "mean_absolute_difference_in_changes_between_members_as_percent_of_their_mean_size": 22.0}, "r²SCAN-D4 against ωB97M-V": {"on_each_member's_sign": {"agree": 2, "disagree": 0}, "on_each_pair's_order": {"agree": 1, "disagree": 0}, "mean_difference": 0.12, "mean_absolute_difference_as_percent_of_the_mean_size": 0.9, "mean_absolute_difference_in_changes_between_members_as_percent_of_their_mean_size": 34.1}, "B2GP-PLYP-D3(BJ) against ωB97M-V": {"on_each_member's_sign": {"agree": 2, "disagree": 0}, "on_each_pair's_order": {"agree": 1, "disagree": 0}, "mean_difference": -0.035, "mean_absolute_difference_as_percent_of_the_mean_size": 0.3, "mean_absolute_difference_in_changes_between_members_as_percent_of_their_mean_size": 2.4}, "CCSD(T) against ωB97M-V": {"on_each_member's_sign": {"agree": 2, "disagree": 0}, "on_each_pair's_order": {"agree": 1, "disagree": 0}, "mean_difference": 0.015, "mean_absolute_difference_as_percent_of_the_mean_size": 0.1, "mean_absolute_difference_in_changes_between_members_as_percent_of_their_mean_size": 7.3}}}, {"quantity": "the threshold at 0 K of dissociative attachment, with the electron on what remains, in eV", "methods_and_checks": ["A threshold is the least energy that an electron has to bring for the parts at rest, with no barrier or resonance calculated, and a negative one means that the step gives out energy. Single points in PySCF, in a triple-zeta basis with diffuse functions (quadruple zeta for CCSD(T)), on ωB97X-D3(BJ) structures, with a shared spin–orbit shift and, unless the value is vertical, zero-point energy. A member may never have been made. Each ion has the lowest form that any start reached. Other isomers weren't searched for, and may lie lower. Thresholds of attachment aren't checked against measurements."], "members": [{"member": "e⁻ + PFCl → PCl⁻ + F", "ωB97M-V": 3.75, "PBE0-D3(BJ)": 3.67, "r²SCAN-D4": 3.78, "B2GP-PLYP-D3(BJ)": 3.7, "CCSD(T)": 3.65}, {"member": "e⁻ + PFCl2 → PCl2⁻ + F", "ωB97M-V": 3.43, "PBE0-D3(BJ)": 3.35, "r²SCAN-D4": 3.49, "B2GP-PLYP-D3(BJ)": 3.38, "CCSD(T)": 3.36}], "agreement": {"margin": 0.05, "all methods": {"on_each_member's_sign": {"agree": 2, "disagree": 0}, "on_each_pair's_order": {"agree": 1, "disagree": 0}}, "PBE0-D3(BJ) against ωB97M-V": {"on_each_member's_sign": {"agree": 2, "disagree": 0}, "on_each_pair's_order": {"agree": 1, "disagree": 0}, "mean_difference": -0.08, "mean_absolute_difference_as_percent_of_the_mean_size": 2.2, "mean_absolute_difference_in_changes_between_members_as_percent_of_their_mean_size": 0.0}, "r²SCAN-D4 against ωB97M-V": {"on_each_member's_sign": {"agree": 2, "disagree": 0}, "on_each_pair's_order": {"agree": 1, "disagree": 0}, "mean_difference": 0.045, "mean_absolute_difference_as_percent_of_the_mean_size": 1.3, "mean_absolute_difference_in_changes_between_members_as_percent_of_their_mean_size": 9.4}, "B2GP-PLYP-D3(BJ) against ωB97M-V": {"on_each_member's_sign": {"agree": 2, "disagree": 0}, "on_each_pair's_order": {"agree": 1, "disagree": 0}, "mean_difference": -0.05, "mean_absolute_difference_as_percent_of_the_mean_size": 1.4, "mean_absolute_difference_in_changes_between_members_as_percent_of_their_mean_size": 0.0}, "CCSD(T) against ωB97M-V": {"on_each_member's_sign": {"agree": 2, "disagree": 0}, "on_each_pair's_order": {"agree": 1, "disagree": 0}, "mean_difference": -0.085, "mean_absolute_difference_as_percent_of_the_mean_size": 2.4, "mean_absolute_difference_in_changes_between_members_as_percent_of_their_mean_size": 9.4}}}]}